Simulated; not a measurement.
{"material": "amorphous Al₀.₇Pr₀.₃O₁.₅ on 4H-SiC", "family": "amorphous insulators on GaN and silicon carbide", "design": {"channel": "4H-SiC", "host": "Al", "guest": "Pr", "share": 0.3, "nitrogen": 0}, "what": "one cell of amorphous Al₀.₇Pr₀.₃O₁.₅", "formula": "Al31Pr13O66", "method": "Quenched from the melt with the learned potential PET-MAD, which also gave the vibrations, and relaxed with its cell in r²SCAN (our DFT code). The gap with vibrations is from one snapshot, so its difference from the gap at rest is noisy. A gap is at Γ. It passes over one filled level for every 20 anions, and up to as many empty ones that are spread over fewer than ten atoms. Our DFT code is version 0.2.0, and VASP is version 6.6.1, in our patched build r10. PET-MAD gives forces in two ways, as the gradient of its energy and by a quicker direct prediction, which needn't agree with it. This cell was quenched with the gradient, and the glasses in the method's own check against measurements with the direct forces. The optical permittivity is from r²SCAN in VASP.", "check_against_measurements": {"summary": "Barriers for holes were compared with 18 photoemission values from three groups, mostly of simple oxides on GaN. A change of insulator within one group's values was 0.63 eV off, against 1.03 eV for predicting no change, but among the metal oxides alone it was hardly better than predicting no change. Barriers for electrons failed the same check (1.6 eV off, no better than no change), and oxynitrides, the interface's own dipole and the other properties are unchecked.", "properties": {"barrier for holes": {"bar": "missed, with an error in a change of 0.63 eV, where 0.5 was allowed and predicting no change gives 1.03", "least_change_taken_as_resolved": "0.65 eV"}}, "failed": {"barrier for electrons": "an error in a change of 1.63 eV, against a bar of 0.50 and 1.60 for predicting no change"}}, "known_limit": "Against 12 measured cases on GaN and SiC, ten of this method's conduction edges were within about 0.8 eV, as often high as low. MgO's was about 3 eV too low, and that of an oxide of Al and Ti 1.5 eV too high. So a change in the barrier for electrons between insulators was no better than predicting none. Where our DFT code holds a lanthanide's 4f shell in the core, it uses pslibrary's PAW files with an added f projector. That projector was set by agreement with VASP, so a repeat in VASP isn't wholly independent.", "caveats": ["The learned potential treated Pr as La. DFT has Pr with its 4f shell in the core, so the edges leave out any 4f levels.", "By our own rule, a cell is partly crystallised if its cations' strongest Bragg peak is over half a perfect crystal's. Glassy ones have 0.15 to 0.4 of it, and some lie between.", "The hybrid's gaps of these glasses can miss those of real films by about 2 eV either way. Silica's is 9.9 eV against a measured 8.9 (Afanas'ev and Stesmans, 2000), and MgO's barriers on GaN are 2.3 eV for holes and 0.1 for electrons, against a measured 1.2 and 2.8 (Supardan and colleagues, 2019)."], "quench_ps": 13.8, "partly_crystallised": false, "density_g_cm3": 3.983, "optical_permittivity_zz": 2.942, "gap_ev": {"r2scan": 4.33, "hse06": 5.368, "dielectric_dependent_pbe0": 6.958, "dielectric_dependent_pbe0_with_vibrations": 6.666}, "cations": {"Al": {"anions_around": 4.129, "median_bond_angstrom": 1.765}, "Pr": {"anions_around": 7.0, "median_bond_angstrom": 2.508}}, "largest_force_left_ev_angstrom": 0.021, "structure_from_learned_potential": {"lattice_angstrom": [[11.641, 0.0, 0.0], [0.0, 11.641, 0.0], [0.0, 0.0, 11.641]], "sites_fractional": [["O", 0.0382, 0.1158, 0.0632], ["O", 0.0681, 0.6231, 0.2421], ["O", 0.4294, 0.8791, 0.2426], ["Pr", 0.068, 0.5235, 0.4228], ["O", 0.6559, 0.0487, 0.4056], ["Al", 0.1785, 0.1837, 0.4222], ["O", 0.7879, 0.7647, 0.6939], ["O", 0.9935, 0.192, 0.6613], ["O", 0.2589, 0.0145, 0.9973], ["Pr", 0.8463, 0.5941, 0.1604], ["O", 0.0487, 0.4403, 0.6993], ["Al", 0.7944, 0.749, 0.8607], ["O", 0.8652, 0.7402, 0.2879], ["O", 0.6653, 0.0824, 0.1775], ["Al", 0.1923, 0.7351, 0.6772], ["O", 0.4213, 0.1623, 0.1298], ["Al", 0.3896, 0.4894, 0.4256], ["Al", 0.6132, 0.4095, 0.3075], ["Al", 0.9315, 0.8333, 0.6752], ["Al", 0.9636, 0.1047, 0.7777], ["Al", 0.3777, 0.2334, 0.5678], ["O", 0.4393, 0.2649, 0.8771], ["O", 0.1014, 0.0745, 0.8282], ["Al", 0.7073, 0.8335, 0.5835], ["O", 0.1781, 0.8613, 0.1953], ["O", 0.8716, 0.1646, 0.8827], ["O", 0.1879, 0.2122, 0.2751], ["O", 0.5287, 0.4748, 0.8382], ["O", 0.6792, 0.9773, 0.6306], ["O", 0.3494, 0.802, 0.0239], ["O", 0.0147, 0.5949, 0.0116], ["Al", 0.5182, 0.53, 0.1627], ["O", 0.5549, 0.791, 0.609], ["O", 0.0965, 0.8256, 0.9867], ["O", 0.927, 0.6354, 0.518], ["O", 0.3161, 0.1421, 0.4669], ["Al", 0.7257, 0.8911, 0.0193], ["Al", 0.7358, 0.2372, 0.8612], ["Al", 0.1525, 0.1146, 0.9637], ["O", 0.4882, 0.6982, 0.8078], ["Pr", 0.3598, 0.6036, 0.935], ["O", 0.6326, 0.5634, 0.64], ["O", 0.7496, 0.3577, 0.7751], ["O", 0.6827, 0.4125, 0.4376], ["O", 0.8884, 0.0129, 0.2989], ["Al", 0.6812, 0.2251, 0.1259], ["O", 0.8322, 0.2247, 0.1074], ["Al", 0.5289, 0.3673, 0.9392], ["Pr", 0.4777, 0.0653, 0.2864], ["O", 0.4103, 0.3746, 0.5231], ["O", 0.291, 0.2156, 0.6941], ["O", 0.7431, 0.1985, 0.5767], ["O", 0.0824, 0.8303, 0.6452], ["Al", 0.1728, 0.5175, 0.7289], ["Al", 0.5976, 0.5949, 0.7862], ["O", 0.2267, 0.2449, 0.9506], ["Pr", 0.4533, 0.0741, 0.9561], ["Al", 0.1099, 0.5449, 0.1192], ["Al", 0.4745, 0.8179, 0.1126], ["O", 0.2558, 0.5748, 0.1013], ["O", 0.649, 0.2847, 0.9876], ["O", 0.4618, 0.4414, 0.0536], ["Al", 0.8932, 0.1146, 0.0249], ["Pr", 0.2868, 0.7066, 0.2597], ["O", 0.9195, 0.9814, 0.708], ["Pr", 0.8544, 0.5432, 0.689], ["O", 0.4836, 0.6689, 0.1355], ["O", 0.7223, 0.887, 0.8659], ["O", 0.3093, 0.8299, 0.6857], ["Al", 0.6436, 0.9828, 0.7791], ["Al", 0.4563, 0.8192, 0.7217], ["O", 0.5133, 0.17, 0.584], ["O", 0.6995, 0.7242, 0.4691], ["Al", 0.0187, 0.3251, 0.6044], ["O", 0.944, 0.7339, 0.8157], ["O", 0.273, 0.4429, 0.8103], ["O", 0.8413, 0.9798, 0.0533], ["Al", 0.8228, 0.358, 0.4165], ["Al", 0.8479, 0.7343, 0.4364], ["Pr", 0.1936, 0.0201, 0.6507], ["Al", 0.0547, 0.704, 0.914], ["Al", 0.2992, 0.2944, 0.8251], ["Al", 0.7583, 0.0905, 0.2981], ["O", 0.4611, 0.6154, 0.4581], ["O", 0.1677, 0.6536, 0.8162], ["O", 0.6453, 0.1202, 0.8341], ["Pr", 0.9956, 0.2596, 0.2262], ["Al", 0.2218, 0.8787, 0.0495], ["O", 0.6136, 0.2784, 0.2454], ["O", 0.7996, 0.756, 0.0263], ["Al", 0.5775, 0.659, 0.5328], ["O", 0.4658, 0.4551, 0.2903], ["O", 0.6626, 0.5098, 0.201], ["O", 0.8323, 0.2169, 0.3592], ["O", 0.9018, 0.4357, 0.3088], ["Al", 0.6381, 0.0984, 0.5471], ["Pr", 0.9758, 0.8785, 0.1807], ["O", 0.7309, 0.6127, 0.8508], ["O", 0.2584, 0.5302, 0.3652], ["O", 0.4959, 0.9475, 0.7896], ["Pr", 0.6177, 0.3491, 0.627], ["O", 0.8958, 0.391, 0.544], ["O", 0.8613, 0.8628, 0.5218], ["Pr", 0.9014, 0.0669, 0.5111], ["Pr", 0.2953, 0.3219, 0.1443], ["O", 0.5793, 0.9028, 0.0507], ["O", 0.1003, 0.0671, 0.4824], ["O", 0.1038, 0.3968, 0.1389], ["O", 0.1081, 0.3094, 0.481], ["O", 0.1975, 0.6025, 0.6057]]}, "structure_after_r2scan": {"lattice_angstrom": [[11.641, 0.106, 0.204], [0.106, 11.532, 0.128], [0.204, 0.128, 11.573]], "sites_fractional": [["O", 0.0347, 0.1115, 0.065], ["O", 0.0771, 0.6214, 0.2441], ["O", 0.4225, 0.8729, 0.2403], ["Pr", 0.0715, 0.5206, 0.4227], ["O", 0.6529, 0.058, 0.4068], ["Al", 0.182, 0.1864, 0.4228], ["O", 0.7875, 0.7631, 0.6929], ["O", 0.9923, 0.1899, 0.66], ["O", 0.2606, 0.012, 0.9936], ["Pr", 0.8476, 0.5944, 0.1629], ["O", 0.0473, 0.4401, 0.7068], ["Al", 0.7905, 0.7465, 0.8621], ["O", 0.8703, 0.7433, 0.2857], ["O", 0.6613, 0.0734, 0.1764], ["Al", 0.1946, 0.7369, 0.6751], ["O", 0.4349, 0.1702, 0.1317], ["Al", 0.3953, 0.4888, 0.4256], ["Al", 0.6226, 0.4028, 0.3086], ["Al", 0.9312, 0.8321, 0.6721], ["Al", 0.9612, 0.1012, 0.7785], ["Al", 0.376, 0.2326, 0.5714], ["O", 0.4404, 0.266, 0.8727], ["O", 0.0984, 0.0729, 0.8296], ["Al", 0.7084, 0.835, 0.5818], ["O", 0.1702, 0.8628, 0.1936], ["O", 0.8704, 0.1673, 0.8843], ["O", 0.188, 0.2136, 0.275], ["O", 0.5231, 0.4774, 0.8338], ["O", 0.6809, 0.9789, 0.6301], ["O", 0.3423, 0.7907, 0.0285], ["O", 0.0121, 0.5986, 0.0173], ["Al", 0.521, 0.522, 0.161], ["O", 0.5541, 0.7952, 0.6034], ["O", 0.0925, 0.8301, 0.9837], ["O", 0.9335, 0.639, 0.5191], ["O", 0.319, 0.142, 0.4695], ["Al", 0.7212, 0.8918, 0.0204], ["Al", 0.7351, 0.2375, 0.8571], ["Al", 0.1509, 0.1123, 0.9625], ["O", 0.4875, 0.703, 0.8076], ["Pr", 0.3587, 0.5972, 0.9291], ["O", 0.6369, 0.5666, 0.6383], ["O", 0.744, 0.3619, 0.7718], ["O", 0.6865, 0.419, 0.4392], ["O", 0.8855, 0.0293, 0.294], ["Al", 0.6716, 0.2183, 0.1225], ["O", 0.8254, 0.2183, 0.1152], ["Al", 0.5279, 0.3662, 0.9353], ["Pr", 0.4809, 0.0538, 0.2864], ["O", 0.4111, 0.3755, 0.529], ["O", 0.2856, 0.213, 0.6982], ["O", 0.7399, 0.2024, 0.5792], ["O", 0.0835, 0.8327, 0.6427], ["Al", 0.1706, 0.5181, 0.7309], ["Al", 0.5973, 0.5979, 0.7844], ["O", 0.2273, 0.2421, 0.9542], ["Pr", 0.4524, 0.0748, 0.956], ["Al", 0.1089, 0.5412, 0.1195], ["Al", 0.4699, 0.8124, 0.1094], ["O", 0.2569, 0.5572, 0.0992], ["O", 0.648, 0.2855, 0.9862], ["O", 0.4619, 0.4387, 0.0526], ["Al", 0.8902, 0.1135, 0.0268], ["Pr", 0.282, 0.7003, 0.2492], ["O", 0.9173, 0.9802, 0.7089], ["Pr", 0.8533, 0.5429, 0.6912], ["O", 0.4815, 0.6626, 0.1377], ["O", 0.7205, 0.8863, 0.8663], ["O", 0.309, 0.8349, 0.6819], ["Al", 0.643, 0.9836, 0.7794], ["Al", 0.4552, 0.8249, 0.7198], ["O", 0.5114, 0.173, 0.5952], ["O", 0.7054, 0.7282, 0.4664], ["Al", 0.0223, 0.3263, 0.6097], ["O", 0.9417, 0.7305, 0.8156], ["O", 0.2721, 0.4433, 0.8115], ["O", 0.8402, 0.9758, 0.0474], ["Al", 0.8294, 0.3661, 0.4224], ["Al", 0.8544, 0.7372, 0.4353], ["Pr", 0.1892, 0.0205, 0.6487], ["Al", 0.0516, 0.7077, 0.9146], ["Al", 0.2988, 0.2934, 0.8256], ["Al", 0.7526, 0.114, 0.2967], ["O", 0.4706, 0.6117, 0.4542], ["O", 0.1691, 0.6555, 0.818], ["O", 0.6455, 0.1194, 0.8381], ["Pr", 0.9937, 0.2515, 0.2261], ["Al", 0.2171, 0.8765, 0.0474], ["O", 0.6417, 0.2637, 0.2628], ["O", 0.7909, 0.7517, 0.0278], ["Al", 0.5813, 0.6619, 0.5277], ["O", 0.4739, 0.4425, 0.2915], ["O", 0.6669, 0.4992, 0.1923], ["O", 0.8426, 0.2243, 0.3703], ["O", 0.9075, 0.4402, 0.3088], ["Al", 0.6361, 0.1033, 0.5495], ["Pr", 0.9715, 0.8867, 0.181], ["O", 0.7266, 0.6106, 0.8524], ["O", 0.2655, 0.5293, 0.3658], ["O", 0.4949, 0.9507, 0.7886], ["Pr", 0.611, 0.3542, 0.6265], ["O", 0.9028, 0.3967, 0.5466], ["O", 0.8648, 0.8658, 0.5189], ["Pr", 0.8989, 0.0705, 0.5099], ["Pr", 0.2911, 0.3252, 0.1394], ["O", 0.5709, 0.9044, 0.0461], ["O", 0.0993, 0.0701, 0.479], ["O", 0.0962, 0.3927, 0.1338], ["O", 0.118, 0.315, 0.4869], ["O", 0.1978, 0.6035, 0.6056]]}, "run_times": ["r²SCAN and HSE06 on the channel's crystal in our DFT code (8 atoms): 8 s on 16 vCPUs (Intel Xeon).", "melt and quench of the insulator on the channel with PET-MAD, 10 runs (280 atoms): 655 to 1,604 s each on 16 vCPUs (AMD EPYC, Intel Xeon).", "r²SCAN relaxation of the stack in our DFT code, 10 runs (376 atoms): 203 to 529 s each on 16 vCPUs (Intel Xeon).", "melt, quench and vibrations of the glass with PET-MAD, on its energy's gradient, 6 runs (110 atoms): 2,308 to 2,712 s each on 4 vCPUs (Intel Xeon).", "r²SCAN relaxation of the glass in our DFT code, 6 runs (110 atoms): 114 to 182 s each on 16 vCPUs (AMD EPYC).", "levels of the glass in our DFT code, once with HSE06 and twice with dielectric-dependent PBE0, 6 runs (110 atoms): 161 to 488 s each on 16 vCPUs (AMD EPYC)."]}